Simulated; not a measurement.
{"formula": "NaMg2TiF8", "space_group": "Cmmm", "property": "relaxed structure and formation energy", "method": {"name": "r²SCAN+U (U = 1.4 eV on Ti)", "program": "dft", "known_error": "On oxides and halides with a U in our tests, it missed measured formation enthalpies by 0.03 eV per atom and volumes by 1% on average. Its competing phases and elements may have used any of our builds. Put on one zero, their energies agreed within 0.13 meV per atom in nine of ten, but about one magnetic run in fifty ended in another state."}, "notes": ["A learned potential took the relaxation's first steps, and DFT finished it. No distortion of lower symmetry was looked for, except any that an order of spins or orbitals brings, so the crystal may be unstable against one.", "The hull is built from a list of measured and predicted phases of these elements, in the same method. Most of those were relaxed by a learned potential and then loosely by DFT, which in a few left the potential's cell as it was.", "The energies of the metals with a U, and of O₂, F₂ and Cl₂, each have a shift that is fitted to measured formation enthalpies.", "In our tests on fluorides of Cr and Co, the method favoured the metal's higher valence by about 0.2 eV per metal atom, which bears on the energy above the hull.", "A label such as F1 counts that element's sites, in the structure's order.", "The formation energy is relative to bcc Na, hcp Mg, Ti's fitted energy and F₂'s fitted energy.", "Our list of phases has no other structure of this formula, so none was compared.", "In our tests on five chlorides and bromides, the gap in r²SCAN with a U was up to 1.5 eV too narrow. We have tested no fluoride, whose gap may be several eV too narrow.", "r²SCAN+U can choose the wrong magnetic order, or give one to a crystal that really has none.", "A U can give moments to a compound with one d electron that really has none, as it does the metal SrVO₃, and VO₂, whose ions really pair."], "caution": "Some of these results are doubtful; see the notes after them.", "values": {"formation_energy_eV_per_atom": -3.642, "energy_above_hull_meV_per_atom": 34, "band_gap_eV": 2.05, "gap_is_direct": true, "least_direct_gap_eV": 2.05, "density_g_per_cm3": 3.16, "volume_Å3_per_atom": 11.9, "magnetic_order": "ferromagnetic", "kind_of_order_is_decided_in_this_method": false, "net_moment_μB_per_formula_unit": 1.0, "dimensions_of_bonding": 3, "is_polar": false, "nearest_neighbours_Å": {"Mg–F": 1.96, "Ti–F": 1.96, "Na–F": 2.15}, "neighbours": {"Na": "6 F (2 at 2.15 and 4 at 2.25 Å) [NaF₆ octahedron, angles 77 to 103°]", "Mg": "6 F (2 at 1.96, 2 at 1.99 and 2 at 2.08 Å) [MgF₆ octahedron, angles 78 to 101°]", "Ti": "6 F (4 at 1.96 and 2 at 2.05 Å) [TiF₆ octahedron]", "F1": "2 Mg at 1.96 Å and 1 Na at 2.15 Å", "F2": "1 Ti at 2.05 Å and 2 Mg at 2.08 Å", "F3": "1 Ti at 1.96 Å, 1 Mg at 1.99 Å and 1 Na at 2.25 Å"}, "shortest_distances_of_other_pairs_Å": {"Mg–Mg": 3.05, "Na–Ti": 3.13, "Na–Mg": 3.7, "Mg–Ti": 3.73}, "lowest_mixture_of_other_formulas": [{"formula": "MgF2", "space_group": "P4_2/mnm", "share_of_atoms": 0.5, "formation_energy_eV_per_atom": -3.849, "structure_is_from": "the Materials Project"}, {"formula": "NaTiF4", "space_group": "Pbcn", "share_of_atoms": 0.5, "formation_energy_eV_per_atom": -3.501, "structure_is_from": "the Materials Project"}], "energy_above_that_mixture_meV_per_atom": 34}, "structure": {"cell": {"a": 6.743, "b": 6.769, "c": 6.258}, "sites": [["Na", "2a", 0, 0, 0], ["Mg", "4l", 0, 0.5, 0.2441], ["Ti", "2d", 0, 0, 0.5], ["F", "4i", 0, 0.318, 0], ["F", "4j", 0, 0.3031, 0.5], ["F", "8o", 0.2075, 0, 0.2816]], "relaxed_in": "r²SCAN+U (U = 1.4 eV on Ti)", "before_relaxation": {"source": "a calculated one from the Alexandria database", "space_group": "Cmmm", "cell": {"a": 6.834, "b": 6.862, "c": 6.353}, "sites": [["Na", "2a", 0, 0, 0], ["Mg", "4l", 0, 0.5, 0.2445], ["Ti", "2d", 0, 0, 0.5], ["F", "4i", 0, 0.3191, 0], ["F", "4j", 0, 0.302, 0.5], ["F", "8o", 0.2067, 0, 0.2841]]}}, "notes_on_the_results": {"notes": ["The lowest orders that were compared lie within 1 meV per magnetic atom of each other, so in this method the crystal would order only below about 10 K, if at all, unless other pairs of spins couple more strongly.", "Through its 6 F, Na shares edges with 2 Ti, and corners with 8 Mg. Through its 6 F, Mg shares edges with 2 Mg, and corners with 4 Na and 4 Ti. Through its 6 F, Ti shares edges with 2 Na, and corners with 8 Mg.", "The magnetic order is undecided, since the lowest states are too close to rank with confidence.", "The gap depends on the order: in r²SCAN+U and on the same k-points, another state, with opposed spins and no net moment, has a gap that is 0.12 eV wider.", "Occupations of the d shells' natural orbitals, out of 1 for each spin, with U = 1.4 eV on Ti: Ti, majority 0.99, 0.19, 0.16, 0.09 × 2 and minority 0.18, 0.15, 0.09, 0.08, 0.07.", "The electrons with a U may settle in several states, and this is the lowest that a search found in this cell.", "The band gap is direct, at Γ. Both edges of the gap belong to the majority spin."]}, "run_times": {"relaxation_and_ground_state": ["The learned potential PET-MAD, first guess at the structure, which DFT may not use (12 atoms): 10 s on 4 vCPUs (AMD EPYC).", "r²SCAN+U single point, 13 runs: from 7 s (12 atoms, 72 k-points, light settings) to 26 s (12 atoms, 256 k-points, spin-polarised) on 4 vCPUs (Intel Xeon), summing to 3.7 min.", "r²SCAN+U single point (24 atoms, 128 k-points, spin-polarised): 9 s on 16 vCPUs (AMD EPYC).", "r²SCAN+U search for the lowest filling of the orbitals, 2 runs (12 atoms, 3×3×3 k-mesh, spin-polarised, light settings): 11 to 50 s each on 4 vCPUs (Intel Xeon).", "r²SCAN+U relaxation (12 atoms, 72 k-points, spin-polarised, 6 steps): 14 s on 16 vCPUs (Intel Xeon).", "r²SCAN+U single point with band energies (12 atoms, 256 k-points, bands at 91 k-points, spin-polarised): 21 s on 16 vCPUs (Intel Xeon).", "r²SCAN+U single point with band energies (12 atoms, 256 k-points, bands at 4 k-points, spin-polarised): 48 s on 4 vCPUs (Intel Xeon).", "Together these used 34 vCPU-minutes."]}}